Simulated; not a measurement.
{"formula": "Mn4BiSb3", "space_group": "Pmm2", "property": "plasma frequency and Fermi velocity", "method": {"name": "r²SCAN", "program": "The DFT code and BoltzTraP2 26.3.1", "known_error": "In our tests on 28 metals, its plasma frequencies missed the measured ones by 13% in the median and were mostly too high, most of all in the magnets Fe and FeSn, at 1.7 and 2.6 times the measured."}, "notes": ["BoltzTraP2 interpolated the bands from 3504 irreducible k-points. The sums over the Fermi surface are at 300 K, without spin–orbit coupling. The plasma frequency is Drude's, unscreened. All electrons are taken to have one mean free path λ, which isn't calculated. Correlations that make electrons heavier are left out.", "These are the figures of the magnetic order that is given, and can change much with that order.", "The remaining notes are on the crystal's structure and ground state.", "r²SCAN can give a metal moments that are too large, or that the real one lacks, and can choose the wrong order.", "r²SCAN's large moments on Mn made several metals' volumes over 5% too large in our tests."], "structure": {"cell": {"a": 4.191, "b": 5.869, "c": 7.251}, "sites": [["Mn", "2g", 0, 0.2533, 0], ["Mn", "2h", 0.5, 0.2541, 0.4863], ["Bi", "1a", 0, 0, 0.6607], ["Sb", "1b", 0, 0.5, 0.3288], ["Sb", "1c", 0.5, 0, 0.1586], ["Sb", "1d", 0.5, 0.5, 0.8253]], "relaxed_in": "r²SCAN", "starting_structure": "a calculated one from the Materials Project"}, "values": {"plasma_frequency_eV": 4.44, "rms_fermi_velocity_1e5_m_per_s": 6.34, "resistivity_times_mean_free_path_1e-16_ohm_m2": 17.4, "lowest_plasma_frequency_eV": 4.37, "highest_plasma_frequency_eV": 4.48, "resistivity_times_mean_free_path_along_best_axis_1e-16_ohm_m2": 16.0, "resistivity_times_mean_free_path_along_worst_axis_1e-16_ohm_m2": 18.5, "spin_polarisation_of_current_percent": 61}, "ground_state": {"method": "r²SCAN", "program": "dft", "energy_above_hull_meV_per_atom": 3, "magnetic_order": "ferromagnetic"}, "notes_on_the_results": {"notes": ["The plasma frequency is 4.48 eV along a, 4.48 along b and 4.37 along c, with a root mean square of 4.44.", "The resistivity times λ is 16.0 × 10⁻¹⁶ Ω m² along b, 17.8 along a and 18.5 along c, with a harmonic mean of 17.4.", "The mean plasma frequency is 3.98 eV for the majority spin and 1.97 eV for the minority spin, which add in squares. In these sums the two spins have 0.23 and 0.19 states per eV and atom, with root-mean-square velocities of 7.73 and 4.14 × 10⁵ m/s. With one relaxation time, the current's spin polarisation is 61%, in favour of the majority spin."]}, "run_times": {"this_property": ["r²SCAN single point with band energies, 16 runs (8 atoms, 480 k-points, spin-polarised): from 24 s (bands at 84 k-points) to 56 s (bands at 584 k-points) on 16 vCPUs (AMD EPYC), summing to 12 min.", "BoltzTraP2, band interpolation and Boltzmann transport, 4 runs (8 atoms): from 17 s (11 bands, 84 irreducible k-points) to 36 s (13 bands, 1,309 irreducible k-points) on 4 vCPUs (AMD EPYC), summing to 94 s.", "BoltzTraP2, band interpolation and Boltzmann transport (8 atoms, 13 bands, 3,504 irreducible k-points): 46 s on 32 vCPUs (AMD EPYC).", "Together these used 3.7 vCPU-hours."]}}